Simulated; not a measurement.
{"property": "adsorption energy beyond DFT", "adsorbate": "TiCl4", "adsorbate_name": "titanium tetrachloride", "adsorbate_formula": "Cl4Ti", "surface": "bare rutile SnO₂(110)", "series": ["Adsorption of compounds of Ti on bare rutile SnO₂(110), changing the ligands", "Adsorption of the compounds MCl4 on bare rutile SnO₂(110), changing the central atom M", "Adsorption of TiCl4 on bare oxides, changing the oxide", "Adsorption of TiCl4 on the bare (110) faces of rutile oxides, changing the metal", "Adsorption of TiCl4 on rutile SnO₂(110), changing how the surface is ended"], "definition": "The energy of the slab with one adsorbate, less those of the relaxed clean slab and the free adsorbate, so that a negative one means binding. It has no zero-point, thermal or spin–orbit term.", "slab": "The slab was cut from the bulk crystal, with 4 trilayers, of which the lowest 2 are held. Its back is bare and relaxed. Its cell has 96 O and 48 Sn, and one adsorbate on one side, which is 0.78 per nm².", "structures": "A value beyond DFT is from single points on r²SCAN+rVV10's lattice and structures, and not at its own minimum. The structure with the adsorbate is the lowest found in which it stays whole, from poses that learned potentials proposed. Its Ti is bonded to 2 O of the surface; 2 of its Cl are each bonded to 1 Sn of the surface.", "methods": {"RPA": "Exact exchange and the RPA's correlation on PBEsol's orbitals, with PAW, cutoffs of 570 eV for the orbitals and 200 eV for the response, and the DFT code's own corrections for that cutoff and for the mesh. It takes the whole slab, without spin, in a cell 26 Å high, with the Γ point, and the free adsorbate in a box. rSE adds renormalised single excitations.", "the functionals": "Plane-wave PAW DFT, with a dipole correction and Gaussian smearing of 0.01 eV, extrapolated to none. r²SCAN+rVV10 relaxed the slabs at a cutoff of 570 eV with the Γ point. rev-vdW-DF2, RPBE-D3, HSE06-D3 and ωB97M-V are self-consistent single points on those structures, at 510 eV (570 for ωB97M-V). D3 is the dftd3 library's, with zero damping for RPBE and Becke–Johnson damping for HSE06. The free adsorbate is in a box, at Γ. The DFT code's cutoffs are the middle of a smooth edge, and its single points have its search for lower electronic states. The slab's runs have no spin, and that with the adsorbate was tested for a magnetic state."}, "known_errors": {"beyond DFT": "This sort of face and adsorbate is unchecked against measurements. Against 25 measured energies of small molecules on bare MgO, TiO₂ and ZnO, RPA+rSE erred by 0.15 eV (24%) on average, nearly all by binding too strongly, which met our marks; RPA erred by 0.09 eV (15%) on average, which met our marks; r²SCAN+rVV10 erred by 0.12 eV (20%) in the same cases. rSE can overshoot in bonds to a metal with an empty d shell, as it did by 0.23 eV (29%) against 13 measurements on TiO₂. In 76 adsorptions on covalent faces, mostly weak ones (with a median of 0.4 eV), correcting a cluster to CCSD(T) moved RPA+rSE by 0.03 eV (6%) on average, and the RPA alone lay 0.09 eV (17%) from the result. In tests of convergence alone, a finer mesh or a higher response cutoff moved the RPA by 0.01 eV (1%) on average.", "the functionals": "Against 25 measured energies of small molecules on bare MgO, TiO₂ and ZnO, r²SCAN+rVV10 passed our check. It missed them by 0.12 eV on average (20% of their mean), always binding too strongly, and changes between like cases by 0.08 eV (23%). The other methods' errors in the energies were 9% in rev-vdW-DF2, 17% in RPBE-D3, 24% in HSE06-D3 and 19% in ωB97M-V. None of those adsorbates had Cl or Ti, so this case counts as unchecked. In 76 adsorptions of molecules on silicon and, less often, its oxide and nitride, mostly weak ones, the mean differences from our values corrected to CCSD(T) were 8% (0.05 eV) for r²SCAN+rVV10, 10% for rev-vdW-DF2, 12% for ωB97M-V, 15% for RPBE-D3 and 17% for HSE06-D3. In 70 random cases, two searches that were at least as thorough as this one differed by over 0.05 eV in five (by up to 1.2 eV, or about 50%), and in a sixth only one of them found a minimum with the molecule whole. So a lower structure is missed in a few per cent or more. In 25 cases, 1.3 to 2 times the area moved the energy by 0.02 eV on average (1%), and 0.19 at most. In 27 cases on nine crystalline faces, a slab half as thick again moved it by 0.01 eV on average (1%) and 0.08 at most, but on rutile TiO₂(110) the thickness moved it by up to 0.3 eV (12%)."}, "notes": ["Binding on this face changes with the number of layers. On the bare slab, split water is bound about 0.1 eV (6%) more weakly than with five or six.", "In r²SCAN+rVV10 the search also met a lower product of a reaction, so the whole adsorbate is at best metastable."], "doubts": ["Some of these results are doubtful; see the notes after them."], "adsorption_energy_eV": {"RPA+rSE": -2.24, "RPA": -1.82, "r²SCAN+rVV10": -2.12, "rev-vdW-DF2": -1.63, "RPBE-D3": -1.44, "HSE06-D3": -2.27, "ωB97M-V": -2.23}, "agreement": "All the methods agree on the sign.", "parts_of_RPA+rSE_eV": {"without_correlation": -0.23, "RPA_correlation": -1.59, "single_excitations": -0.42}, "structure": {"about": "In Å, from the slab's nearest atom, with z along the outward normal.", "cell_ang": [[11.709, 0.0, 0.0], [4.018, 10.997, 0.0], [0.0, 0.0, 34.0]], "adsorbate": ["Ti 1.56 0.11 1.32", "Cl 1.46 -2.50 1.09", "Cl 2.49 1.47 2.83", "Cl -0.04 -0.31 2.83", "Cl 4.04 -0.69 1.09"], "nearest_atoms_of_the_slab": ["O 0.00 0.00 0.00", "O 2.20 1.54 0.00", "Sn 1.62 -2.77 -1.36", "Sn 4.24 -0.94 -1.36", "Sn 1.00 0.91 -1.52", "O 2.19 -0.79 -1.51", "O -0.45 -2.66 -1.36", "O 4.86 1.05 -1.36", "O 0.99 -4.75 -1.23", "O 6.31 -1.02 -1.22", "O 3.66 -2.90 -1.35", "O 3.54 -5.53 0.06", "O 6.18 -3.68 0.06"]}, "notes_on_the_results": {"doubts": ["It counts as whole, but has 2 Ti–Cl bonds stretched by over 18%, and so has gone part of the way to a reaction."]}, "run_times": ["the RPA on PBEsol's orbitals, in the DFT code, 2 runs (144 to 149 atoms): 85 to 87 s each on one H200.", "the RPA on PBEsol's orbitals, for the free adsorbate, in the DFT code (5 atoms): 21 s on one H200."]}